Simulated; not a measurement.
{"reaction": "BH2(OH) → BH(OH) + H", "what": "Loss of H from hydroxyborane as a radical, in the gas", "ligands": {"OH": "hydroxo"}, "about": "Each species is calculated as one uncharged molecule in vacuum, in its lowest form found, whatever its form in a real solid, liquid or vapour. Molecules are chosen to fill series, and some have never been made.", "series": ["Loss of H from MH2(OH) as a radical, in the gas", "Loss of X from B(OH)X2 as a radical, in the gas", "Loss of H from BH2Z as a radical, in the gas"], "method": {"program": "The DFT code, in Gaussian basis sets, with all electrons and scalar relativity (X2C).", "structures": "Shapes, conformers and spins were searched with the learned potential OrbMol-v2. The lowest few of each spin were then relaxed in PBE0-D3(BJ), which also gave the harmonic vibrations. That used x2c-TZVPPall on C and H, and the energies' basis on other atoms.", "energies": "Single points on those structures, each with a search for lower electronic states, in x2c-TZVPPall (quadruple zeta from K on) with added diffuse functions, and with no counterpoise correction. Open shells are unrestricted, and so is a singlet where that lowers it. Each species has the spin that is lowest in ωB97M-V, which is the main method. ωB97M(2) is a double hybrid.", "CCSD(T)": "On restricted Hartree–Fock orbitals, in x2c-TZVPPall, plus MP2's change on going to x2c-QZVPPall with added diffuse functions. Hf to Hg instead have cc-pwCVTZ-PP and cc-pwCVQZ-PP, with core potentials. The valence is correlated, with any shells just under it, and the rest is frozen. It isn't extrapolated to a complete basis.", "thermal_terms": "An ideal gas at 1 bar, of rigid rotors with PBE0-D3(BJ)'s unscaled harmonic vibrations. The entropy of modes under about 100 cm⁻¹ is damped by Grimme's formula. Only one conformer counts, so entropies and free energies of floppy molecules are rough. All the methods share these terms, and the spin–orbit shift.", "charges_and_bond_orders": "Intrinsic charges and spin populations come from the DFT code's own form of intrinsic atomic orbitals, and bond orders are Wiberg–Mayer indices in similar orbitals.", "spin_orbit_coupling": "Only degenerate radicals' first-order lowering is counted, from their PBE0 orbitals, or for a free atom from the DFT code's built-in PBE atom."}, "check_against_measurements": "This reaction counts as unchecked, as the check had too few cases like it. On 36 measured main-group bond enthalpies (nearly all to H, halogens or alkyls, and none of them to Ga or In), ωB97M-V is off by a mean of 10 kJ/mol (3.1%), and passes the marks that were set beforehand.", "check_of_the_search": "Of 139 random reactions that were searched again, with 2.5 times the effort and other random starts, 0 of 263 species and 2 of 32 saddles came out over 4 kJ/mol lower. The largest fall in a barrier was 41 kJ/mol (13%). The reaction enthalpies moved by a mean of 0.1 kJ/mol (0.04%). That leaves out 1 whose repeat hadn't ended.", "products_less_reactants": {"enthalpy_at_298_K_kJ_per_mol": {"ωB97M-V": 438.4, "PBE0-D3(BJ)": 416.9, "r²SCAN-D4": 413.8, "ωB97M(2)": 436.2, "CCSD(T)": 434.9}, "agreement": "The 5 values agree on its sign. They span 25 kJ/mol, or 6% of ωB97M-V's.", "its_parts_kJ_per_mol": {"ωB97M-V electronic energy": 462.3, "spin–orbit shift": 0.0, "PBE0-D3(BJ) zero-point energy": -30.0, "heating to 298 K": 6.1}, "PBE0-D3(BJ)_entropy_at_298_K_J_per_mol_K": 116, "ωB97M-V_Gibbs_energy_at_1_bar_kJ_per_mol": {"298 K": 404, "500 K": 380, "700 K": 354}, "D3(BJ)_dispersion's_part_of_PBE0's_value_kJ_per_mol": 0.6}, "the_broken_bond_in_PBE0-D3(BJ)": {"ligand": "H", "distances_Å": {"B–H": 1.201}, "bond_order": 0.97, "relaxed_force_constant_N_per_m": 362, "ligand's_intrinsic_charge_e": -0.02, "ligand's_Bader_charge_e": -0.65, "electronic_energy_to_part_the_unrelaxed_fragments_kJ_per_mol": 442, "their_relaxation_afterwards_kJ_per_mol": {"the rest": -1, "the ligand": 0}}, "ceilings_on_the_rate": {"method": "A rough ceiling, as no path was searched: the equilibrium constant, times the rate at which the two products would rejoin if every collision of hard spheres 5 Å across did so, and at most kT/h. A barrier to rejoining, a change of spin or the need to line up makes the real rate lower, perhaps by powers of ten. It's the forward rate alone, in the high-pressure limit, so a small molecule at a reactor's pressure can be far slower, and a surface far faster. The rates aren't checked against measurements, and an error of 10 kJ/mol changes one 8-fold at 300 °C. The methods share their entropies, whose error can be tenfold too, and isn't in the spread.", "200 °C": {"log10_of_the_rate_per_s": {"ωB97M-V": -31.7, "PBE0-D3(BJ)": -29.3, "r²SCAN-D4": -29.0, "ωB97M(2)": -31.4, "CCSD(T)": -31.3}, "spread_across_methods_in_powers_of_ten": 2.7, "in_ωB97M-V": {"set_by": "the products' parting", "ΔH_kJ_per_mol": 441, "log10_of_the_prefactor_of_exp(−ΔH/RT)_per_s": 17.0}}, "300 °C": {"log10_of_the_rate_per_s": {"ωB97M-V": -23.2, "PBE0-D3(BJ)": -21.3, "r²SCAN-D4": -21.0, "ωB97M(2)": -23.0, "CCSD(T)": -22.9}, "spread_across_methods_in_powers_of_ten": 2.2, "in_ωB97M-V": {"set_by": "the products' parting", "ΔH_kJ_per_mol": 443, "log10_of_the_prefactor_of_exp(−ΔH/RT)_per_s": 17.1}}, "400 °C": {"log10_of_the_rate_per_s": {"ωB97M-V": -17.3, "PBE0-D3(BJ)": -15.6, "r²SCAN-D4": -15.3, "ωB97M(2)": -17.1, "CCSD(T)": -17.0}, "spread_across_methods_in_powers_of_ten": 1.9, "in_ωB97M-V": {"set_by": "the products' parting", "ΔH_kJ_per_mol": 444, "log10_of_the_prefactor_of_exp(−ΔH/RT)_per_s": 17.2}}}, "species": [{"species": "BH2(OH)", "name": "hydroxyborane", "formula": "H3BO", "spin": "singlet", "starts_relaxed": {"by the learned potential": 24, "by DFT, until clearly higher": 3}, "in_PBE0-D3(BJ)": {"bonds_to_the_centre": [{"ligand": "H", "count": 2, "distances_Å": {"B–H": 1.195}, "bond_order": 0.97, "relaxed_force_constant_N_per_m": 376, "ligand's_intrinsic_charge_e": 0.01}, {"ligand": "OH", "count": 1, "distances_Å": {"B–O": 1.348}, "bond_order": 1.3, "relaxed_force_constant_N_per_m": 685, "ligand's_intrinsic_charge_e": -0.17}], "angles_degrees": {"H–B–H": [123], "H–B–O": [117, 121]}, "centre's_charge_e": {"intrinsic": 0.18, "Bader": 2.06}, "dipole_moment_D": 1.53, "highest_filled_level_eV": -8.88, "orbital_gap_eV": 8.33, "zero_point_energy_kJ_per_mol": 93.1, "entropy_at_298_K_J_per_mol_K": 230, "strongest_harmonic_infrared_bands_[cm⁻¹,km/mol]": [[782, 83], [1178, 116], [1383, 150], [2555, 102], [2657, 172]], "atoms_Å": "B 0.000 0.000 0.000; H 0.407 -1.119 -0.105; H -0.412 0.630 -0.935; O 0.020 0.541 1.235; H -0.316 1.438 1.266"}}, {"species": "BH(OH)", "name": "hydrido(hydroxo)boron", "formula": "H2BO", "spin": "doublet", "⟨S²⟩_in_ωB97M-V": 0.751, "starts_relaxed": {"by the learned potential": 24, "by DFT, until clearly higher": 3}, "in_PBE0-D3(BJ)": {"bonds_to_the_centre": [{"ligand": "H", "count": 1, "distances_Å": {"B–H": 1.2}, "bond_order": 0.97, "relaxed_force_constant_N_per_m": 360, "ligand's_intrinsic_charge_e": 0.02}, {"ligand": "OH", "count": 1, "distances_Å": {"B–O": 1.333}, "bond_order": 1.38, "relaxed_force_constant_N_per_m": 712, "ligand's_intrinsic_charge_e": -0.15}], "angles_degrees": {"H–B–O": [121]}, "centre's_charge_e": {"intrinsic": 0.13, "Bader": 1.41}, "centre's_intrinsic_spin_population": 0.93, "dipole_moment_D": 1.36, "highest_filled_level_eV": -5.65, "orbital_gap_eV": 4.52, "zero_point_energy_kJ_per_mol": 63.1, "entropy_at_298_K_J_per_mol_K": 231, "strongest_harmonic_infrared_bands_[cm⁻¹,km/mol]": [[870, 72], [1098, 113], [1364, 147], [2580, 103], [3883, 125]], "atoms_Å": "B 0.000 0.000 0.000; H -0.313 -0.857 -0.780; O 0.137 -0.271 1.298; H 0.389 0.480 1.840"}}, {"species": "H", "name": "hydrogen atom", "formula": "H", "smiles": "[H]", "spin": "doublet", "⟨S²⟩_in_ωB97M-V": 0.75}], "run_times": ["search over shapes, conformers and spins, with the learned potential OrbMol-v2, 2 runs (4 to 5 atoms): 15 to 17 s each on 4 vCPUs (AMD EPYC).", "PBE0-D3(BJ) relaxations and vibrations, in the DFT code, 3 runs (1 to 5 atoms): 4 to 64 s each on 4 vCPUs (AMD EPYC, Intel Xeon).", "single points in four functionals, with PBE0's charges and bond orders, in the DFT code, 3 runs (1 to 5 atoms): 7 to 25 s each on 4 vCPUs (AMD EPYC, Intel Xeon).", "CCSD(T) in a triple-zeta basis, and MP2 in a quadruple-zeta one, in the DFT code, 3 runs (1 to 5 atoms): 2 to 9 s each on 4 vCPUs (AMD EPYC).", "PBE0-D3(BJ) single points of the two unrelaxed fragments, in the DFT code (4 atoms): 5 s on 4 vCPUs (AMD EPYC)."]}